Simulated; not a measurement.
{"property": "core-level binding energies and their shifts (XPS)", "surface": "β-Si₃N₄(0001) with 6.0 NH₂ and 6.0 NH per nm²", "species": "What this step leaves on the surface.", "step": "First ligand exchange, on β-Si₃N₄(0001) with 6.0 NH₂ and 6.0 NH per nm²: SiI₄ binds at N–H and loses I as HI", "equation": "N–H* + SiI₄ → N–SiI₃* + HI", "notation": "A star marks what is bound to the surface.", "molecules": ["SiI₄, silicon tetraiodide", "HI, hydrogen iodide"], "structure_from": "r²SCAN+rVV10 in our DFT code relaxed it, after a search with a learned potential. In that functional the step's energy is -0.36 eV, where a negative one is downhill. That doesn't show that the step occurs, and the product may have lower forms.", "series": ["Core levels after a step on several surfaces: SiI₄ binds at X–H and loses I as HI, changing the surface", "Core levels after a step on β-Si₃N₄(0001) with 6.0 NH₂ and 6.0 NH per nm²: MI₄ binds at N–H and loses I as HI, changing the central atom M", "Core levels after a step on β-Si₃N₄(0001) with 6.0 NH₂ and 6.0 NH per nm²: SiL₄ binds at N–H and loses L as HL, changing the ligand L", "Core levels after a step on β-Si₃N₄(0001) with 6.0 NH₂ and 6.0 NH per nm²: a precursor of Si binds at N–H and loses I as HI, changing the rest of the precursor"], "slab": "The slab was cut from the bulk crystal, with five atomic planes. Its lowest layers are held at the bulk's places, and their cut bonds are capped with H. Its top was annealed with the learned potential PET-MAD-S 1.6, and r²SCAN+rVV10 then chose among several forms. Here its cell has 46 Si, 69 N, 44 H and 3 I in all, on 1.50 nm², which makes 0.67 of the added species per nm². The crystal's own narrow channels run straight through the slab, to its held back.", "definition": "A binding energy is the energy that takes one electron out of that atom's core shell, with the other electrons relaxed and the nuclei held, as in the main line of an X-ray photoelectron spectrum (XPS). It counts from the clean face's vacuum level, with the substrate's own lines held where they are on the clean face, as spectra are aligned in practice. A measured spectrum counts from the sample's Fermi level, and so lies several eV lower, so it's the distances between the lines here, the substrate's included, that compare with one. A shift is this line less the other, so that a positive one is a higher binding energy. Its initial-state part is the change in the depth of the shell's Kohn–Sham level without a hole, and its final-state part is the rest, which is negative where the hole is better screened. Satellites, multiplets and vibrations are left out.", "method": "Plane-wave PAW DFT in VASP 6.6.1, in r²SCAN, HSE06 and PBEsol, all on that one structure, with a cutoff of 450 eV, real-space projectors, Gaussian smearing of 0.05 eV, the Γ point, and the Coulomb kernel cut off across the vacuum. The PAW files are Si_GW, N_GW, H and I. Each energy is the difference of two self-consistent total energies, with and without the hole (ΔSCF). The hole is spherical and has no spin, and the rest of the core is frozen. The runs have no spin. The electron leaves the slab. Our own classical correction turns the thin slab, with a hole in every cell, into a thick solid with one hole. It treats the hole as a charge in a layered dielectric (after Komsa and Pasquarello, Phys. Rev. Lett. 110, 095505, 2013), whose permittivity is the slab's own answer to a field in r²SCAN. With a hole the bands' fillings are held, with few or no empty bands, so VASP's warnings of too few bands and of their order are expected. The energy is minimised until a step gains under 3 meV, or for at most 16 steps (twice, if those still gain over 30), in PBEsol from the ground state's orbitals, and then in each other functional from the last one's. That aims at the state which grows out of the ground state, though where the hole pulls an empty level down, electrons can drift into it. Charges are Bader's, from critic2, and count the hole's own. They're only a rough guide to a shift, since a hole makes its atom's basin swell, and the border between two atoms of one element moves easily. So a species' gain of Bader electrons overstates what the hole draws from the slab, most of all where its atom is bonded to the surface. A bond here is a distance within about 0.4 Å of the sum of two covalent radii. For H that is 0.3 Å, so a line's fragment may be named without an H that bridges to the surface.", "scale": "The calculation gives only differences, so each functional is made to match one measured line of each element, which no shift depends on: Si 2p3/2 at 107.1 eV in SiH4 gas (our estimate from the 107.3 eV that Ozaki et al., 2016 give for Si 2p, which we take for the doublet's centre); I 3d5/2 at 627.56 eV in HI gas (as given by Beach, 1985); N 1s at 405.52 eV in NH3 gas (as given by Jana and Herbert, 2023).", "known_errors": "Our lab check was on OH, water and small molecules on oxides, half of them on TiO₂. r²SCAN missed 14 measured shifts between two lines of one element in one sample by 0.30 eV on average, or 11% of their mean size (HSE06 by 0.31 eV and PBEsol by 0.29 eV), and by 1.1 at most, and had the right sign in 14 of the 14 of 0.2 eV or more. It missed 4 distances between lines of unlike elements by 0.34 eV on average, or 0.16% (HSE06 by 0.26 eV and PBEsol by 0.53 eV), and by 0.5 at most. That met our own marks. It had no case like this one, with such a species on this sort of substrate, so these values' errors may be larger. On the molecules by which we chose the PAW files, r²SCAN's shifts differed on average from those of all-electron PySCF, whose whole core relaxes, by 0.18 eV for Si (7%; 6 molecules; 0.11 eV in the final-state part alone), 0.05 eV for I (1%; 3 molecules; 0.32 eV in the final-state part alone) and 0.04 eV for N (1%; 8 molecules; 0.02 eV in the final-state part alone). In tests on a few insulators and semiconductors, a line moved by 0.03 eV on average and 0.16 at most with the holes twice as far apart, at the same coverage (21 holes, in PBEsol); by 0.03 eV on average and 0.10 at most with a thicker slab (9 holes, in PBEsol); by 0.01 eV on average and 0.08 at most with a finer k-mesh (15 holes, in PBEsol); by 0.03 eV on average and 0.13 at most with a cutoff of 600 eV and exact projectors (9 holes, in r²SCAN). Between our thin slabs of one compound, the distance of the substrate's own lines from each other varies by up to about 0.4 eV (0.7 in SrTiO₃). No shift of a surface species from a free molecule was checked against measurements, and such a one also has the error of the face's vacuum level. The lines are for this coverage, and include the field of the species in the other cells. In three PBEsol tests outside metals, a quarter of the coverage moved a line by 0.14 to 0.37 eV, or 14 to 27% of the species' change to the vacuum level. A line also depends on its structure: bonds 0.02 Å shorter moved one molecule's Hf 4f by 0.22 eV.", "substrate": {"about": "Its own lines are of a hole on one atom near the clean slab's middle, which is only 4 Å under its outermost atoms, moved by their initial-state shifts to the mean of that element's atoms there.", "binding_energy_eV": {"Si 2p3/2": {"r²SCAN": 104.67, "HSE06": 104.68, "PBEsol": 104.55}, "N 1s": {"r²SCAN": 400.42, "HSE06": 400.44, "PBEsol": 400.55}}, "standard_deviation_of_those_atoms'_levels_in_r²SCAN_eV": {"Si": 0.05, "N": 0.1}, "electronic_permittivity_in_the_slab's_middle_in_r²SCAN": 4.0, "change_of_the_vacuum_level_from_the_clean_face's_in_r²SCAN_eV": 0.68}, "lines": [{"line": "Si 2p3/2", "atom": "Si1", "which_is": "Si in I3Si, bonded to 3 I, and to N of the surface", "atoms_like_it_with_itself": 1, "bond_lengths_ang": {"I": [2.46, 2.46, 2.48], "surface N": [1.67]}, "height_over_the_clean_face's_outermost_heavy_atom_ang": 1.7, "binding_energy_eV": {"r²SCAN": 106.64, "HSE06": 106.77, "PBEsol": 106.51}, "shifts": [{"from": "the substrate's own line", "eV": {"r²SCAN": 1.97, "HSE06": 2.09, "PBEsol": 1.96}, "initial-state_part_in_r²SCAN_eV": 2.39, "final-state_part_in_r²SCAN_eV": -0.42}, {"from": "free SiI4's Si bonded to 4 I", "eV": {"r²SCAN": -2.15, "HSE06": -2.13, "PBEsol": -2.2}, "initial-state_part_in_r²SCAN_eV": -1.44, "final-state_part_in_r²SCAN_eV": -0.71}], "in_r²SCAN": {"bader_charge_without_and_with_the_hole_e": [2.32, 1.18], "species'_gain_of_bader_electrons_with_the_hole": 0.39, "correction_for_the_hole's_images_already_included_eV": 2.37}}, {"line": "I 3d5/2", "atom": "I2", "which_is": "I in I3Si, bonded to Si", "atoms_like_it_with_itself": 3, "bond_lengths_ang": {"Si": [2.48]}, "height_over_the_clean_face's_outermost_heavy_atom_ang": 2.8, "binding_energy_eV": {"r²SCAN": 624.59, "HSE06": 624.61, "PBEsol": 624.57}, "shifts": [{"from": "free SiI4's I bonded to Si", "eV": {"r²SCAN": -1.93, "HSE06": -1.92, "PBEsol": -1.94}, "initial-state_part_in_r²SCAN_eV": -1.09, "final-state_part_in_r²SCAN_eV": -0.84}], "in_r²SCAN": {"bader_charge_without_and_with_the_hole_e": [-0.54, 0.1], "species'_gain_of_bader_electrons_with_the_hole": 0.17, "range_of_the_like_atoms'_initial-state_shifts_from_this_one_eV": [-0.02, 0.24], "correction_for_the_hole's_images_already_included_eV": 2.44}}, {"line": "N 1s", "atom": "N3", "which_is": "surface N bonded to H and Si, and to Si of the species", "atoms_like_it_with_itself": 1, "bond_lengths_ang": {"H": [1.05], "Si": [1.75], "species Si": [1.67]}, "hydrogen_bonds": ["donated to N, 1.78 Å from the H"], "height_over_the_clean_face's_outermost_heavy_atom_ang": 0.0, "binding_energy_eV": {"r²SCAN": 401.63, "HSE06": 401.66, "PBEsol": 401.7}, "shifts": [{"from": "the substrate's own line", "eV": {"r²SCAN": 1.21, "HSE06": 1.22, "PBEsol": 1.15}, "initial-state_part_in_r²SCAN_eV": 1.12, "final-state_part_in_r²SCAN_eV": 0.09}], "in_r²SCAN": {"bader_charge_without_and_with_the_hole_e": [-2.04, -1.61], "correction_for_the_hole's_images_already_included_eV": 2.23}}], "agreement_of_the_functionals": {"shifts_whose_sign_they_agree_on": 4, "shifts_whose_sign_they_disagree_on": 0, "their_mean_span": "0.07 eV, or 4% of the shifts' mean size"}, "clean_face's_top_atoms'_binding_energies_in_r²SCAN_eV": ["N bonded to 2 H and Si, 0.0 Å deep: 402.16", "Si bonded to 4 N, 1.4 Å deep: 104.83", "N bonded to H and 2 Si, 1.5 Å deep: 400.95", "N bonded to 3 Si, 1.2 Å deep: 400.59", "Si bonded to 4 N, 2.9 Å deep: 104.71", "N bonded to 3 Si, 2.9 Å deep: 400.64"], "structure": {"about": "In Å, with z along the outward normal. The atoms with lines are numbered, and the rest of the species and the slab's nearest atoms follow.", "cell_ang": [[13.158, 0.0, 0.0], [-6.579, 11.395, 0.0], [0.0, 0.0, 22.0]], "atoms": ["Si1 0.00 0.00 0.00", "I2 -1.87 -1.18 1.12", "N3 -0.11 -0.03 -1.67", "I 0.07 2.22 1.05", "I 2.04 -1.16 0.77", "H -0.16 -1.02 -2.00", "Si -0.53 0.95 -3.06", "H 2.24 0.53 -2.41", "H -1.47 3.56 -0.81", "N 0.16 -2.37 -3.13", "H 1.86 3.36 -0.81", "N 0.14 2.51 -2.88", "N -2.21 1.15 -3.15", "N -0.10 0.08 -4.51", "H 0.97 -2.53 -2.53", "H -2.57 1.83 -2.47", "H -3.32 0.04 -1.51", "N 2.51 1.17 -3.16", "Si 0.63 -1.49 -4.53", "H -2.55 -3.04 -1.53", "H 1.81 -4.20 -0.82", "H -1.40 -3.99 -0.81", "H -4.74 -0.46 -0.82", "H 4.08 0.79 -1.45"]}, "run_times": ["the ground state of a slab in VASP, in PBEsol and then r²SCAN and then HSE06, with its answer to a field (162 atoms): 1,426 s on 16 vCPUs (AMD EPYC).", "a core hole of a slab in VASP, in PBEsol and then r²SCAN and then HSE06, 3 runs (162 atoms): 871 to 1,212 s each on 16 vCPUs (AMD EPYC, Intel Xeon)."]}